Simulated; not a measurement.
{"formula": "LiGd2FeO6", "space_group": "R-3", "property": "magnetic ground state among collinear orders", "method": {"name": "r²SCAN+U (U = 2.5 eV on Fe)", "program": "dft", "known_error": "On oxides and halides with a U in our tests, it told rightly whether a magnet has a net moment or is an antiferromagnet in 158 of 184, missed measured ordered moments by 0.3 μB on average, and gave an order to 10 of 11 that really have none. Its competing phases and elements may have used any of our builds. Put on one zero, their energies agreed within 0.13 meV per atom in nine of ten, but about one magnetic run in fifty ended in another state."}, "notes": ["The moments are spins alone, and a site's is that within a sphere whose radius is about 0.4 of its atom's shortest bond.", "In our tests on oxides, the gap in r²SCAN with a U missed measured ones by 0.5 eV on average, and was about as often too wide as too narrow."], "caution": "Some of these results are doubtful; see the notes after them.", "structure": {"cell": {"a": 5.399, "c": 12.578}, "sites": [["Li", "3a", 0, 0, 0], ["Gd", "6c", 0, 0, 0.2509], ["Fe", "3b", 0, 0, 0.5], ["O", "18f", 0.0202, 0.4331, 0.2492]], "relaxed_in": "r²SCAN+U (U = 2.5 eV on Fe)", "starting_structure": "a guess, made by putting other elements into another crystal's structure, and relaxing or resizing it with learned potentials"}, "values": {"magnetic_order": "antiferromagnetic", "kind_of_order_is_decided_in_this_method": true, "net_moment_μB_per_formula_unit": 0.0, "site_moments_μB": {"Gd": [6.87, -6.87], "Fe": [2.66, -2.66]}, "list_of_orders": [{"order": "the ground state's order (spins opposed in all of the Fe–Fe pairs at 5.23 Å, all of the Gd–Gd pairs at 3.75 Å, none at 3.77 Å and all of the Fe–Gd pairs at 3.14 Å)", "energy_meV_per_magnetic_atom": -3.3}, {"order": "spins opposed in 2/3 of the Fe–Fe pairs at 5.23 Å, 2/3 of the Gd–Gd pairs at 3.75 Å, 2/3 at 3.77 Å and all of the Fe–Gd pairs at 3.14 Å", "energy_meV_per_magnetic_atom": -0.1}, {"order": "parallel spins", "energy_meV_per_magnetic_atom": 0}, {"order": "Fe opposed to Gd (spins opposed in none of the Fe–Fe pairs at 5.23 Å, none of the Gd–Gd pairs at 3.75 Å, none at 3.77 Å and all of the Fe–Gd pairs at 3.14 Å)", "energy_meV_per_magnetic_atom": 10.4}]}, "ground_state": {"method": "r²SCAN+U", "program": "dft", "energy_above_hull_meV_per_atom": 28}, "notes_on_the_results": {"notes": ["By their coarse meshes of k-points, the list's energies can be several meV off.", "Another structure of this formula, one from our own calculations in space group P2_1/c, lies 27 meV per atom below the crystal.", "Fe spins are opposed in all of the Fe–Fe pairs at 5.22 Å and in none at 5.40 Å. Gd spins are opposed in all of the Gd–Gd pairs at 3.74 Å and in none at 3.77 Å. The spins form (001) layers 1.1 to 2.1 Å apart, three up and three down.", "This is the lowest state found from 14 collinear starts. The list's distances and energies, per Gd or Fe atom, are from rougher runs with fewer k-points, on the structure relaxed from parallel spins. With the two compared states relaxed and with the full k-points, this state lies 3.3 meV per Gd or Fe atom below parallel spins. The list leaves out further states, from +1.6 up."]}}